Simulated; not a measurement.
{"formula": "Y2O2S", "space_group": "P-3m1", "property": "point defect", "of": {"defect": "interstitial S"}, "method": {"name": "DD-RSH-CAM supercell at one k-point, with the atoms held where r²SCAN left them after a search in PBEsol, and corrected for its size", "program": "VASP 6.6.1, with our DFT code for the band gap and the permittivities, and pydefect 0.10.1 for the correction"}, "notes": ["Charges from +2 to −2 were calculated, in a supercell of 60 atoms whose images lie 10.1 Å apart. There, at one mean-value k-point, away from Γ, VASP relaxed 22 defect structures with PBEsol, and then, with r²SCAN, the best at each charge that the defect held. A relaxation stops, often at its first step in the second functional, once it is predicted to gain under 4 meV more in the first or 8 meV in the second, and that gain is counted. One that runs out of steps may have up to 50 meV left. The size correction (after Kumagai and Oba) uses a static permittivity of 13.1 to 13.6 by axis.", "VASP then ran DD-RSH-CAM on four of the defect's structures and on the perfect cell, with the atoms held. Those are the states that were stable in r²SCAN or might become so, and the hybrid hasn't tested any other charge. The valence-band top is the perfect cell's highest level, moved by r²SCAN's step from its k-point to the true top, and the gap of 4.9 eV is DD-RSH-CAM's by our DFT code. DD-RSH-CAM's share of exact exchange falls from 100% at short range to 21% at long range, which is the inverse of the crystal's electronic permittivity, and is half way between at 0.3 Å.", "Only its likeliest places were calculated, so a lower one may have been missed. Only the nearest neighbours are listed, so longer bonds may be left out.", "In our tests on nine oxides of Zn, Cd or main-group metals, DD-RSH-CAM's gap was always wider than the measured one, by 0.7 eV on average. So this gap may be too wide, and levels may lie nearer one edge or both than is given.", "The remaining notes are on the crystal's structure and ground state.", "The gap in r²SCAN is typically 20 to 30% too narrow, by our tests."], "caution": "Some of these results are doubtful; see the notes after them.", "values": {"host_band_gap_eV": 4.88, "stable_charges": [0, -2], "further_charges_may_be_stable": true, "transition_levels": [{"charges": "0/-2", "above_valence_band_eV": 3.06, "below_conduction_band_eV": 1.82}]}, "structure": {"cell": {"a": 3.792, "c": 6.6}, "sites": [["Y", "2d", "1/3", "2/3", 0.2831], ["O", "2d", "1/3", "2/3", 0.6292], ["S", "1a", 0, 0, 0]], "relaxed_in": "r²SCAN", "starting_structure": "a calculated one from the Materials Project"}, "ground_state": {"method": "r²SCAN", "program": "our DFT code", "energy_above_hull_meV_per_atom": 0, "magnetic_order": "none"}, "notes_on_the_results": {"notes": ["As the Fermi level rises through the gap, the defect's charge goes from 0 to −2. (0/−2) lies 3.06 eV above the valence-band top and 1.82 eV below the conduction-band bottom. It takes more than one electron at once (negative U), and there the charge −1 lies 0.98 eV higher. No positive state was found to be stable in the gap.", "Counting from the valence-band top, the study from r²SCAN's energies, in HSE06's gap of 4.1 eV, has (0/−2) at 2.48 eV. That puts (0/−2) 1.66 eV below HSE06's conduction-band bottom.", "At a charge of −2, it has 6 Y at 2.59 Å and 6 O at 2.62 Å. At a charge of 0, it has 1 S at 1.97 Å, and one S atom has moved 1.0 Å away from it.", "At a charge of +1, r²SCAN's own state would be stable. It is left out, since this method can't put a further hole's energy on the same footing as the trapped first one's, so the defect may well turn positive."], "on_the_method": {"known_error": "This sort of defect wasn't checked systematically, but donors' levels deeper than 0.1 eV were 0.4 eV from measured ones on average, and anion vacancies' 0.2 eV."}}, "run_times": {"this_property": ["Our DFT code, r²SCAN DFPT permittivity and Born charges with their ground state (5 atoms, 144 k-points, further k-points of its own for the field's response): 10 s on 4 vCPUs (AMD EPYC).", "Our DFT code, RPA@r²SCAN dielectric matrix at one q-point with its ground state (5 atoms, 9 k-points, 738 empty bands, 150 eV screening cutoff): 6 s on 4 vCPUs (AMD EPYC).", "Our DFT code, DD-RSH-CAM single point (5 atoms, 75 k-points): 9 s on 16 vCPUs (AMD EPYC).", "Our DFT code, DD-RSH-CAM's screened stand-in single point with band energies (5 atoms, 75 k-points, bands at 3 k-points): 13 s on 16 vCPUs (AMD EPYC).", "Our DFT code, r²SCAN single point (5 atoms, 144 k-points): 5 s on 4 vCPUs (Intel Xeon).", "Our DFT code, HSE06 single point with band energies (5 atoms, 75 k-points, bands at 3 k-points): 10 s on 16 vCPUs (AMD EPYC).", "Our DFT code, r²SCAN single point with band energies (5 atoms, 288 k-points, bands at 4 k-points): 6 s on 4 vCPUs (AMD EPYC).", "Our DFT code, r²SCAN DFPT Γ-point phonons, permittivity and Born charges with their ground state (5 atoms, 144 k-points, further k-points of its own for the field's response): 19 s on 4 vCPUs (AMD EPYC).", "pydefect, finite-size charge corrections, 27 runs: 2 to 5 s each on 4 vCPUs, summing to 70 s.", "Its runs, timed or not, include those on the perfect crystal, and the semilocal search for the defect's structures."]}}